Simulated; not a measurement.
{"formula": "TlGaSe2", "space_group": "I4/mcm", "property": "Seebeck coefficient against doping and temperature", "of": {"carriers": "holes"}, "method": {"name": "Boltzmann equation at a constant relaxation time, on r²SCAN's bands with spin–orbit coupling and without rVV10", "program": "The DFT code and BoltzTraP2 26.3.1", "known_error": "In our tests on 18 doped crystals with gaps under 1 eV in r²SCAN, it missed 76 measured coefficients by 24 μV/K in the median, and nine in ten by under 100."}, "notes": ["BoltzTraP2 interpolated the bands from 100 k-points that symmetry leaves distinct, and misses further points near the edges by about 1 meV.", "The undoped values hang on the gap, and the coefficient above all on the assumption that electrons and holes have the same relaxation time. At 300 K they hold only for a perfect crystal, since a real one's defects can outnumber so few carriers. At 300 K the coefficient can be tens of μV/K off, since the sums count no state over 18 kT from the Fermi level.", "Each mass is that of one parabolic band with as many holes and the same conductivity or Seebeck coefficient. Those are of the holes alone, and count the undoped crystal's own among them.", "The values without an axis are for grains of all orientations side by side.", "While one sign of carrier conducts, the coefficient depends on how the relaxation time changes with energy, and not on its length. The second set of values has scattering in proportion to the density of states, which in doped crystals missed measurements by more, nearly always falling short, and sometimes had the wrong sign.", "The highest power factor is sought among the dopings of 10¹⁷ to 10²¹ per cm³ that give the coefficient the carriers' own sign, and leave the Fermi level within 0.5 eV of the gap.", "Doping only moves the Fermi level in the static crystal's bands, which is crude at 10²¹ per cm³. Phonon drag and polarons are left out, and whether the crystal can be so doped or so heated isn't calculated.", "The remaining notes are on the crystal's structure and ground state.", "The measured crystal that matches it was made under high pressure, and may be only metastable at normal pressure.", "Without spin–orbit coupling, a narrow gap in r²SCAN+rVV10 of a compound of Sb, Te, Hg or Tl can be too wide as well as too narrow.", "With spin–orbit coupling a gap in r²SCAN+rVV10 is usually too narrow, so it needn't be nearer the real one than the gap without."], "caution": "Some of these results are doubtful; see the notes after them.", "structure": {"cell": {"a": 8.025, "c": 6.42}, "sites": [["Tl", "4a", 0, 0, 0.25], ["Ga", "4b", 0, 0.5, 0.25], ["Se", "8h", 0.1613, 0.6613, 0]], "relaxed_in": "r²SCAN+rVV10", "starting_structure": "a measured one from the Crystallography Open Database"}, "values": {"net_doping_per_cm3": [1e+18, 1e+19, 1e+20, 1e+21], "seebeck_coefficient_microvolt_per_K": {"300 K": [492, 295, 113, 23], "600 K": [506, 370, 179, 46], "900 K": [13, 355, 222, 69]}, "seebeck_coefficient_with_scattering_by_density_of_states_microvolt_per_K": {"300 K": [460, 264, 89, 3], "600 K": [358, 333, 145, 6], "900 K": [-211, 225, 179, 15]}, "seebeck_coefficient_by_axis_microvolt_per_K": {"a": {"300 K": [490, 293, 112, 19], "600 K": [532, 367, 175, 37], "900 K": [188, 378, 216, 56]}, "c": {"300 K": [540, 342, 150, 46], "600 K": [190, 422, 234, 93], "900 K": [-380, 144, 292, 135]}}, "conductivity_over_relaxation_time_1e18_per_ohm_m_s": {"300 K": [0.048, 0.48, 4.6, 31], "600 K": [0.048, 0.45, 4.3, 30], "900 K": [0.21, 0.45, 3.9, 28]}, "conductivity_over_relaxation_time_by_axis_1e18_per_ohm_m_s": {"a": {"300 K": [0.07, 0.69, 6.6, 41], "600 K": [0.067, 0.63, 6.0, 39], "900 K": [0.22, 0.6, 5.4, 35]}, "c": {"300 K": [0.0051, 0.053, 0.67, 13], "600 K": [0.011, 0.073, 0.82, 14], "900 K": [0.19, 0.14, 0.97, 14]}}, "undoped_seebeck_coefficient_microvolt_per_K": {"300 K": -164, "600 K": -97, "900 K": -92}, "undoped_seebeck_coefficient_with_scattering_by_density_of_states_microvolt_per_K": {"300 K": -718, "600 K": -368, "900 K": -264}, "undoped_seebeck_coefficient_by_axis_microvolt_per_K": {"a": {"300 K": 191, "600 K": 128, "900 K": 90}, "c": {"300 K": -975, "600 K": -546, "900 K": -407}}, "undoped_conductivity_over_relaxation_time_1e18_per_ohm_m_s": {"300 K": 3.4e-05, "600 K": 0.02, "900 K": 0.22}, "undoped_conductivity_over_relaxation_time_by_axis_1e18_per_ohm_m_s": {"a": {"300 K": 3.6e-05, "600 K": 0.02, "900 K": 0.21}, "c": {"300 K": 3.1e-05, "600 K": 0.02, "900 K": 0.24}}, "undoped_carriers_of_each_sign_per_cm3": {"300 K": 290000000000000.0, "600 K": 1.8e+17, "900 K": 2e+18}, "fermi_level_below_the_valence_band_top_eV": {"300 K": [-0.09, -0.03, 0.06, 0.35], "600 K": [-0.22, -0.1, 0.04, 0.34], "900 K": [-0.31, -0.2, -0.01, 0.32]}, "conductivity_mass_in_electron_masses": {"300 K": [0.58, 0.59, 0.61, 0.9], "600 K": [0.63, 0.63, 0.66, 0.93], "900 K": [0.69, 0.69, 0.72, 1.0]}, "seebeck_mass_in_electron_masses": {"300 K": [0.99, 0.98, 0.9, 0.76], "600 K": [0.89, 0.89, 0.86, 0.77], "900 K": [0.85, 0.85, 0.84, 0.79]}, "highest_power_factor_over_relaxation_time_1e10_W_per_m_K2_s": {"300 K": 6.3, "600 K": 14, "900 K": 22}, "doping_at_that_power_factor_per_cm3": {"300 K": 6e+19, "600 K": 1e+20, "900 K": 2e+20}, "seebeck_coefficient_at_that_power_factor_microvolt_per_K": {"300 K": 155, "600 K": 161, "900 K": 163}, "gap_of_these_bands_eV": 0.56}, "ground_state": {"method": "r²SCAN+rVV10", "program": "dft", "energy_above_hull_meV_per_atom": 0, "magnetic_order": "none"}, "notes_on_the_results": {"notes": ["The undoped crystal's own electrons and holes change the coefficient by 10 μV/K or more up to 10¹⁸ per cm³ at 600 K and up to 10¹⁹ at 900 K, and the second set's often at heavier doping and lower temperature too. Those values hang on the gap, and on giving electrons and holes the same relaxation time. r²SCAN usually makes a gap too narrow. HSE06 gives these bands a gap of 0.73 eV.", "The bands have a gap of 0.56 eV, against a gap of 0.77 eV without spin–orbit coupling.", "Within 0.3 eV of their top, the valence bands have maxima at the zone-boundary point k = (1, 0, 0) (one valley). Here k is in the reciprocal axes of the conventional cell. Valleys with a barrier of under 15 meV between them count as one."]}, "run_times": {"this_property": ["r²SCAN single point, 2 runs (8 atoms): 6 s (45 k-points) and 8 s (192 k-points) on 4 vCPUs (AMD EPYC).", "r²SCAN single point with band energies, 3 runs (8 atoms, 5×5×5 k-mesh): from 9 s (bands at 18 k-points) to 19 s (bands at 95 k-points) on 4 vCPUs (AMD EPYC), summing to 37 s.", "r²SCAN+SOC single point with band energies, 3 runs (8 atoms, 96 k-points): from 21 s (bands at 27 k-points) to 29 s (bands at 49 k-points) on 4 vCPUs, summing to 76 s.", "BoltzTraP2, band interpolation and Boltzmann transport (8 atoms, 4 bands, 100 irreducible k-points): 4 s on 4 vCPUs (Intel Xeon).", "BoltzTraP2, band interpolation and search for valleys (8 atoms, 4 bands, 100 irreducible k-points): 4 s on 4 vCPUs (Intel Xeon).", "Together these used 9.0 vCPU-minutes."]}}